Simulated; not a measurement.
{"formula": "Sr3CaHf4O12", "space_group": "Pm", "property": "point defect", "of": {"defect": "Li on Sr's site", "site": ["Sr", "1a", 0.4846, 0, 0.507]}, "method": {"name": "r²SCAN supercell at one k-point, searched from several starting structures in PBEsol, corrected for its size, and set against HSE06's band edges", "program": "VASP 6.6.1, with our DFT code for the band edges and the permittivity, and pydefect 0.10.1 for the correction", "known_error": "Twenty-four acceptors' levels were 0.26 eV from measured ones on average, and mostly too deep, and localised holes were up to 0.8 eV too deep; formation energies were 0.5 eV off for Schottky and Frenkel pairs, nearly all in halides, and a like calculation of neutral oxygen vacancies was 0.8 eV off."}, "notes": ["The remaining notes are on the crystal's structure and ground state.", "The gap in r²SCAN is typically 20 to 30% too narrow, by our tests."], "caution": "Some of these results are doubtful; see the notes after them.", "values": {"host_band_gap_eV": 5.91, "stable_charges": [1, 0, -1], "transition_levels": [{"charges": "+1/0", "above_valence_band_eV": null, "below_conduction_band_eV": null}, {"charges": "0/-1", "above_valence_band_eV": 0.86, "below_conduction_band_eV": 5.05, "kind": "hole localised at the defect"}], "formation_energy_with_fermi_level_at_valence_band_top_eV": {"+1": 1.7, "0": 2.23, "-1": 3.09}, "formation_energy_with_fermi_level_in_mid_gap_eV": 0.14, "growth_for_these_energies": {"favours_the_defect": "most", "chemical_potentials_from_elements_at_0_K_eV": {"Li": -2.77, "Sr": -5.75}, "in_equilibrium_with": ["the phases into which the crystal would decompose, in its place", "O₂ gas at 1000 K and 1 bar", "solid SrHfO₃ from the Materials Project", "solid HfO₂ from the Materials Project", "solid Li₂HfO₃ from the Materials Project"]}, "unpaired_electrons": {"+1": 0, "0": 1, "-1": 0}, "capture_of_a_carrier": {"charge_before": 0, "captures": "electron", "zero_phonon_line_eV": 5.05, "relaxation_energy_eV": 1.11, "mean_phonon_energy_meV": 48, "huang_rhys_factor": 23.0, "classical_barrier_to_nonradiative_capture_eV": 3.49, "emission_peak_if_radiative_eV": 3.94, "emission_width_at_300_K_eV": 0.64}}, "structure": {"cell": {"a": 5.718, "b": 8.121, "c": 5.782, "beta": 90.16}, "sites": [["Sr", "1a", 0, 0, 0], ["Sr", "1a", 0.4846, 0, 0.507], ["Sr", "1b", 0.4981, 0.5, 0.4436], ["Ca", "1b", 0.9856, 0.5, 0.9306], ["Hf", "2c", 0.4928, 0.2525, 0.9738], ["Hf", "2c", 0.9938, 0.2519, 0.4712], ["O", "1a", 0.5635, 0, 0.9655], ["O", "1a", 0.9202, 0, 0.4485], ["O", "1b", 0.0655, 0.5, 0.5124], ["O", "1b", 0.3994, 0.5, 0.9856], ["O", "2c", 0.2092, 0.2093, 0.757], ["O", "2c", 0.2846, 0.2158, 0.2631], ["O", "2c", 0.7085, 0.2872, 0.6882], ["O", "2c", 0.7877, 0.3009, 0.1794]], "relaxed_in": "r²SCAN", "starting_structure": "a calculated one from the Materials Project"}, "ground_state": {"method": "r²SCAN", "program": "our DFT code", "energy_above_hull_meV_per_atom": 8, "magnetic_order": "none"}, "notes_on_the_results": {"notes": ["Charges from +1 to −1 were calculated, in a supercell of 80 atoms whose images lie 11.4 Å apart. There, at one mean-value k-point, away from Γ, VASP relaxed eleven defect structures with PBEsol, and then, with r²SCAN, the best at each charge that the defect held. A relaxation stops, often at its first step in the second functional, once it is predicted to gain under 4 meV more in the first or 8 meV in the second, and that gain is counted. One that runs out of steps may have up to 50 meV left. The size correction (after Kumagai and Oba) uses a static permittivity of 26 to 33 by axis. Of three sites it is on the one that is lowest at a charge of −1, by 0.05 and 0.05 eV in PBEsol. Its other charges were started only there, and on another site its levels may differ.", "Aligned by the mean electrostatic potential, HSE06's valence-band top lies 0.75 eV below r²SCAN's, and its conduction-band bottom 0.29 eV above r²SCAN's, whose gap is 4.87 eV with the supercell's settings. These values leave out spin–orbit coupling, which narrows the ground state's gap by 0.09 eV. Unless it is said below, a deep level stays put while those edges move, so its depth changes by that edge's shift.", "The level (+1/0) isn't settled, since if the localised hole comes out too deep, it comes out too near the valence band. The crossing (+1/−1) doesn't depend on that, and lies 0.69 eV above the valence-band top. At the level (0/−1) the hole is localised on a single O (one with 2 Hf and 3 Sr neighbours). Its energy is taken from the orbital that it empties, in the distorted cell with that orbital filled, since r²SCAN would spread it out, and moves with the valence-band top from r²SCAN to HSE06.", "At a charge of −1, it has 4 O at 2.06 to 2.51 Å, where Sr had 8 O at 2.51 to 2.86 Å (of which 5 O are now 3.50 to 3.80 Å away), and lies 1.0 Å off the site. At a charge of +1, it has 5 O at 2.02 to 2.94 Å, where Sr had 8 O at 2.51 to 2.86 Å (of which 4 O are now 3.35 to 3.74 Å away), and lies 0.8 Å off the site, and one O atom has moved 1.3 Å towards the defect's site, and two O have formed a bond of 1.52 Å. At a charge of 0 the defect has the localised hole. 70% of its orbital is on one O, with 9% on another O nearby. The first O's 2 bonds to Hf, of 2.05 Å, lengthen by 0.13 Å, and its 3 bonds to Sr, of 2.52 to 3.18 Å, change by between −0.07 and +0.15 Å.", "These energies put the crystal 8 meV per atom above its competing phases of other formulas, which is within the functional's error, so it is taken as level with them, which narrows the chemical potentials' range or fixes them.", "At a charge of 0 the defect can capture an electron from the conduction-band bottom, which frees 5.05 eV. The atoms then move, by 3.3 amu^½ Å in mass-weighted distance, and give 1.11 eV to phonons, so the emission peaks at 3.94 eV. Of that relaxation, 0.37 eV is the correction for the cell's size, mostly for the ions' polarisation beyond it. The motion and its forces are only those within the cell. By the forces that set off that motion, the phonons' mean energy is 48 meV, and so the Huang–Rhys factor is 23. That makes the band 0.55 eV wide at half its height in the cold, and 0.64 eV at 300 K. The two states' parabolas cross 3.5 eV up, which is the classical barrier to capture without light. Any error in HSE06's gap passes into these energies. Stiff modes rule the phonons' mean energy, so the Huang–Rhys factor is a lower bound. In our tests in GaN, this method's emission peaks were 0.15 to 0.9 eV too low.", "By this method a hole also traps itself in the perfect crystal, by 0.63 eV, so no more than the rest of its depth binds it to the defect.", "These numbers aren't settled, and are only for information. Counted from the valence-band top, the runs put the level (+1/0) at 0.53 eV.", "O₂ is taken as no richer than at 1000 K and 1 bar, and all else is at 0 K. With the Fermi level less than 2.82 eV below the conduction-band bottom its energy is below zero, so it would form until it had pushed the Fermi level back.", "The charge 0 is stable by only 0.16 eV, which is within this method's error, so it may not be stable at all. This Li has no valence electron left to give once the defect's charge is −1, so at +1 the further holes are on the host's atoms. Only the nearest neighbours are listed, so longer bonds may be left out. HSE06 often makes so wide a gap too narrow, by a few tenths of an eV or, in the widest, by over 2 eV, so levels may lie further from one edge or both than is given, and one just inside the true gap may be missed. The edges' error also passes into the formation energies of charged states, and of those with a shallow or localised carrier."]}, "run_times": {"this_property": ["Our DFT code, r²SCAN single point (20 atoms, 36 k-points): 29 s on 4 vCPUs (Intel Xeon).", "Our DFT code, HSE06 single point with band energies (20 atoms, 24 k-points, bands at 1 k-point): 89 s on 16 vCPUs (Intel Xeon).", "Our DFT code, r²SCAN single point with band energies (20 atoms, 64 k-points, bands at 4 k-points): 43 s on 4 vCPUs (Intel Xeon).", "Our DFT code, r²SCAN DFPT Γ-point phonons, permittivity and Born charges with their ground state (20 atoms, 36 k-points, further k-points of its own for the field's response): 1.8 min on 16 vCPUs (Intel Xeon).", "pydefect, finite-size charge corrections, 20 runs: 2 to 3 s each on 4 vCPUs (AMD EPYC), summing to 42 s.", "Its runs, timed or not, include those on the perfect crystal, and any on an element, but not those behind its hull of competing phases."]}}